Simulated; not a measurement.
{"formula": "Ir2ZrGa", "space_group": "I4/mmm", "property": "orbital make-up of the electronic states", "method": {"name": "r²SCAN, with Löwdin's projections of the states", "program": "our DFT code", "known_error": "In our tests on 61 crystals, our DFT code and VASP agreed within 0.05 eV on a centre and 1 point on a share nine times in ten, but another choice of orbitals often changes a share by 10 to 60% of itself, and typically moves a centre by 0.1 eV, or by 0.3 for an early metal's d and 0.7 for a metal's p."}, "notes": ["Our DFT code projects the states on free atoms' orbitals, made orthogonal by Löwdin's method, and our own script averages over energy, so counts and shares are approximate.", "A shell's centre is the mean energy of the middle 80% of its filled states, over all its element's atoms, and its marks are the means around their 10% and 90% points. Its count includes its share of the bonds, so a formally empty shell has one too.", "Energies are from the Fermi level, and states are counted down to −12 eV, or −17 for Zr 4d, Ga 4s and Ga 4p. A shell may have gaps between its marks, so its centre is a mean and needn't be a level. Weight in a distant band can pull a mark far out, and the centre too.", "Densities of states are of both spins, and are converged to about 5%, except beside narrow peaks and in dips. Those at the Fermi level are averaged over about 0.1 eV, so beside a steep edge they take in its tail.", "The rest of the states lies in shells that aren't named, such as most elements' outer s, or in no orbital, as between the atoms. Most metals' empty p shells aren't projected on, so their neighbours' counts and shares take in part of that weight.", "These states are calculated without spin–orbit coupling, which would split Ir 5d."], "structure": {"cell": {"a": 4.2, "c": 7.165}, "sites": [["Ir", "4d", 0, 0.5, 0.25], ["Zr", "2a", 0, 0, 0], ["Ga", "2b", 0, 0, 0.5]], "relaxed_in": "r²SCAN", "starting_structure": "a calculated one from the Open Quantum Materials Database"}, "values": {"filled_shells": {"Ir 5d": {"electrons_per_atom": 8.0, "centre_eV": -3.01, "lower_mark_eV": -5.1, "upper_mark_eV": -1.3}, "Zr 4d": {"electrons_per_atom": 3.0, "centre_eV": -3.45, "lower_mark_eV": -6.4, "upper_mark_eV": -1.1}, "Ga 4s": {"electrons_per_atom": 1.2, "centre_eV": -7.54, "lower_mark_eV": -9.2, "upper_mark_eV": -1.9}, "Ga 4p": {"electrons_per_atom": 2.3, "centre_eV": -4.07, "lower_mark_eV": -6.4, "upper_mark_eV": -1.0}}, "states_at_the_fermi_level_per_eV_per_atom": 0.23, "mean_states_per_eV_per_atom_in_ranges_from_the_fermi_level": {"−1.5 to 0 eV": 0.56, "−0.3 to 0 eV": 0.25, "0 to 0.3 eV": 0.22, "0 to 1.5 eV": 0.38}, "shares_at_the_fermi_level_percent": {"Ir 5d": 44, "Zr 4d": 24, "Ga 4p": 19, "Ga 4s": 3, "the rest": 10}, "states_at_the_fermi_level_per_eV_per_atom_of_its_element": {"Ir 5d": 0.2, "Zr 4d": 0.22, "Ga 4s": 0.025, "Ga 4p": 0.17}}, "ground_state": {"method": "r²SCAN", "program": "our DFT code", "energy_above_hull_meV_per_atom": 8, "magnetic_order": "none"}, "notes_on_the_results": {"notes": ["Within 1.5 eV of the Fermi level the density of states, per eV and atom and averaged over about 0.1 eV, is highest (1.30) at the lower end of that range. Within 1.5 eV of the Fermi level it is lowest (0.18) at +0.95 eV."]}, "run_times": {"this_property": ["Our DFT code, r²SCAN single point with density of states (4 atoms, 10×10×10 k-mesh, 18×18×18 k-mesh for the density of states): 24 s on 4 vCPUs (AMD EPYC)."]}}